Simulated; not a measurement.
{"formula": "ZnAl2SeS3", "space_group": "P1", "property": "electronic permittivity and Born charges", "method": {"name": "HSE06 perturbation theory, with the ions held, on the structure from r²SCAN", "program": "dft", "known_error": "In our tests of HSE06 on 19 crystals without moments, the electronic permittivity was typically 2% from the measured one, and at worst 35% too low."}, "notes": ["The indices and the reflectance, at normal incidence, hold well below the gap and above the vibrations, and the polarisability is by Clausius and Mossotti's relation. A single permittivity is a mean over directions, and the single index and the reflectance follow from the mean electronic permittivity. The principal indices are listed lowest first, and the birefringence is their spread.", "Tensors have x along a and y in the plane of a and b, and a Born tensor is that of the atom at its site's listed position, with a row for each direction of the field. An element's sites are numbered in the structure's order.", "The structure's stability wasn't tested in HSE06.", "The remaining notes are on the crystal's structure and ground state.", "The gap in r²SCAN is typically 20 to 30% too narrow, by our tests."], "structure": {"cell": {"a": 5.372, "b": 5.39, "c": 6.426, "alpha": 113.88, "beta": 114.01, "gamma": 90.69}, "sites": [["Zn", "1a", 0, 0, 0], ["Al", "1a", 0.5086, 0.491, 0.0001], ["Al", "1a", 0.7641, 0.2562, 0.5094], ["Se", "1a", 0.3849, 0.8654, 0.2738], ["S", "1a", 0.1333, 0.1308, 0.7469], ["S", "1a", 0.6261, 0.6108, 0.747], ["S", "1a", 0.875, 0.3784, 0.2555]], "relaxed_in": "r²SCAN", "starting_structure": "a calculated one from the Open Quantum Materials Database"}, "values": {"electronic_permittivity": 4.85, "refractive_index": 2.2, "principal_refractive_indices": [2.194, 2.203, 2.21], "birefringence": 0.016, "reflectance_below_the_gap": 0.141, "electronic_polarisability_Å3_per_formula_unit": 20.4, "electronic_permittivity_tensor": [[4.85, -0.03, 0], [-0.03, 4.85, 0.02], [0, 0.02, 4.86]], "born_charges_e": [{"site": "Zn", "mean": 2.03, "tensor": [[2.13, -0.23, 0.03], [0.19, 2.19, -0.02], [0.04, -0.04, 1.77]]}, {"site": "Al1", "mean": 2.56, "tensor": [[2.7, 0.36, -0.02], [-0.4, 2.64, 0.03], [-0.05, 0.04, 2.34]]}, {"site": "Al2", "mean": 2.55, "tensor": [[2.29, -0.02, 0], [0.04, 2.3, 0], [0.04, 0.04, 3.07]]}, {"site": "Se", "mean": -1.56, "tensor": [[-1.48, 0.33, -0.31], [0.39, -1.63, -0.47], [-0.33, -0.41, -1.55]]}, {"site": "S1", "mean": -1.86, "tensor": [[-1.93, -0.37, -0.51], [-0.33, -1.76, 0.23], [-0.48, 0.3, -1.88]]}, {"site": "S2", "mean": -1.86, "tensor": [[-1.9, -0.4, 0.47], [-0.31, -1.79, -0.31], [0.46, -0.38, -1.88]]}, {"site": "S3", "mean": -1.87, "tensor": [[-1.81, 0.34, 0.33], [0.41, -1.95, 0.53], [0.31, 0.44, -1.86]]}]}, "ground_state": {"method": "r²SCAN", "program": "dft", "energy_above_hull_meV_per_atom": 8, "magnetic_order": "none"}, "run_times": {"this_property": ["HSE06 single point (7 atoms, 3×3×3 k-mesh): 7 s on 16 vCPUs (AMD EPYC).", "HSE06 DFPT permittivity and Born charges with their ground state (7 atoms, 3×3×3 k-mesh, further k-points of its own for the field's response): 1.9 min on 16 vCPUs (AMD EPYC).", "Together these used 33 vCPU-minutes."]}}